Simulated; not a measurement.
{"material": "amorphous SiO₂/largely crystalline HfO₂ with an oxide layer of 75% Li and 25% V", "family": "dipole layers between amorphous silica and largely crystalline hafnia", "design": {"dopant": "V", "codopant": "Li", "share": 75}, "added_cations_1e14_per_cm2": {"Li": 5.44, "V": 1.81}, "method": "Learned potentials made this structure. NEP89 quenched the two films, and PET-MAD relaxed them, and then, with every mass set to 25 u, melted the middle of the stack at 5000 K, held it at 3200 K for 4.5 ps, cooled it to 1400 K in 9 ps and then to 100 K, and relaxed it. r²SCAN at 500 eV (PAW, Γ point, dipole correction) then relaxed it for up to 12 steps, towards 0.12 eV/Å. Atoms tagged 0 stayed where the potentials put them, and those tagged 2 moved as one body. The undoped stacks' and crystalline oxides' values were calculated beforehand in the DFT code, with the same PAW files. A threshold shift is the vacuum step of a blank, which is the same stack with a layer of HfO₂, less this stack's.", "check_against_measurements": "This method missed its check: for six elements, differences between mean shifts were 0.32 V off, where 0.25 was allowed and predicting no change gives 0.44. That supports a large change's direction, and not its size. The other quantities are unchecked. No measured shift was compared for Li. No measured shift was compared for V.", "limits": "There is no silicon channel, gate metal or fixed charge, and the layer was put at the interface by hand. The potentials have no explicit long-range electrostatics. PET-MAD's energies favour large dipoles more than r²SCAN's do, so it probably exaggerates differences between layers. The slab's free faces can set its gap. The melt's height is fixed by an assumed volume for each oxide, which the added thickness mostly repeats.", "note": "This is one small glass. Its step scatters from glass to glass by 0.6 to 1.2 V, depending on the layer, so only the mean of many is a prediction. A state's shares are as the DFT code divides it among the atoms, and another division would give other shares.", "zero_of_the_shifts": "The blank only adds HfO₂ to HfO₂, which should shift nothing, yet its vacuum step lies 0.26 ± 0.05 V from that of the stack with no layer, for an unknown cause. So the zero of these shifts is unsure by about that much, and those from the blank were mostly more negative than the measured ones.", "threshold_shift_of_all_cells_V": {"mean": -0.813, "standard_error": 0.087, "cells": 126, "mean_from_the_stack_with_no_layer": -0.547}, "r2SCAN": {"vacuum_step_hafnia_less_silica_eV": -0.937, "slab_gap_eV": 2.659, "highest_filled_state_shares": {"O": 0.93, "Si": 0.06, "Hf": 0.0, "V": 0.0, "Li": 0.01}, "lowest_empty_state_shares": {"O": 0.25, "Si": 0.0, "Hf": 0.04, "V": 0.7, "Li": 0.01}, "threshold_shift_V": -0.445, "largest_force_left_eV_per_angstrom": 0.048, "dopants": {"Li": {"effective_coordination_number": 3.26, "oxygen_bond_angstrom": 1.977, "share_of_its_oxygens_on_Si": 0.59, "share_of_its_oxygens_on_Hf": 0.65}, "V": {"effective_coordination_number": 3.92, "oxygen_bond_angstrom": 1.727, "share_of_its_oxygens_on_Si": 0.0, "share_of_its_oxygens_on_Hf": 0.88}}, "Si_O_Si_bridges": 44, "oxygens_on_one_Si": 8, "O_O_bonds": 0}, "structure_from_the_learned_potentials": {"cell_angstrom": [10.5, 10.5, 28.0], "elements": "O O O O O O O O Si O Si O O O Si O Si O O Si O Si O O Si Si Si O O O Si O O O Si O Si O O O Si O O O O O O O O Si Si Si Si O Si O O O O Si O O Si O Si O Si O O O Si Si Hf O O Hf Hf O O O O Hf O O O O O Hf O Hf O O O O Hf O O Hf O Hf O Hf O O O O O O Hf O O O O Hf Hf Hf O Hf O O Hf O O O Hf O Hf O O O Hf Hf O O Hf O Hf O O O Hf O Hf O V O Li Li O O V O O Li O Li O Li Li O", "tags": "0010101011011011001010000001111001010101011010001010001011110011101010112121222212122121111211212112121222112222121121221121221221221121111212111111111111111111", "positions_angstrom": [[5.346, 7.885, 5.482], [6.791, 5.822, 5.883], [7.953, 10.176, 10.424], [0.037, 2.566, 6.698], [6.762, 6.043, 12.452], [3.437, 4.273, 8.117], [8.471, 7.686, 11.145], [1.665, 0.792, 5.73], [4.16, 0.477, 12.598], [6.912, 2.055, 10.027], [1.586, 2.216, 6.492], [7.518, 5.317, 10.06], [2.235, 7.934, 11.423], [2.336, 8.826, 7.229], [8.029, 1.0, 9.461], [1.643, 2.802, 10.018], [7.77, 0.373, 6.331], [4.191, 5.452, 5.859], [5.667, 3.866, 11.552], [1.474, 7.513, 7.705], [4.515, 2.076, 17.874], [8.383, 5.905, 6.152], [7.542, 0.557, 7.927], [5.347, 9.317, 7.679], [9.937, 8.491, 5.942], [5.214, 8.133, 8.794], [2.143, 9.734, 5.868], [10.339, 3.194, 11.736], [5.328, 1.417, 12.028], [1.449, 9.873, 9.863], [2.174, 6.53, 10.6], [5.153, 6.782, 7.878], [8.458, 3.424, 8.018], [0.614, 0.896, 11.891], [2.932, 2.97, 8.932], [1.369, 9.486, 13.42], [5.375, 6.476, 6.281], [3.699, 10.124, 11.324], [8.534, 5.994, 7.778], [3.778, 8.385, 9.46], [9.028, 3.075, 6.52], [4.62, 9.951, 13.76], [9.961, 4.757, 9.65], [8.937, 9.77, 6.032], [1.219, 5.531, 11.447], [9.098, 7.178, 5.406], [3.725, 9.862, 5.427], [1.899, 6.135, 6.926], [9.586, 1.537, 9.75], [8.52, 4.809, 8.888], [7.316, 8.842, 11.033], [2.922, 4.879, 6.686], [5.168, 9.394, 6.05], [10.449, 7.977, 7.397], [5.528, 8.594, 13.604], [0.84, 8.941, 5.164], [6.289, 8.158, 9.976], [9.19, 5.379, 12.117], [6.699, 9.023, 12.514], [0.364, 1.998, 10.707], [6.382, 10.398, 5.617], [2.355, 1.893, 7.879], [2.744, 9.208, 10.407], [4.252, 2.478, 9.76], [5.514, 2.458, 10.789], [8.192, 1.866, 5.823], [1.404, 0.552, 13.318], [2.261, 3.598, 5.895], [1.491, 6.95, 9.213], [8.988, 4.465, 5.668], [10.367, 4.718, 11.217], [7.962, 6.163, 11.416], [3.963, 2.454, 22.411], [1.489, 7.714, 19.189], [2.674, 4.207, 22.781], [5.543, 7.817, 17.069], [1.298, 4.205, 21.312], [0.176, 9.456, 21.015], [7.955, 5.949, 20.821], [7.95, 9.45, 20.82], [2.1, 0.647, 19.172], [3.96, 9.454, 22.412], [3.908, 6.456, 15.877], [5.429, 5.954, 21.014], [5.114, 7.704, 22.832], [6.43, 5.933, 17.162], [2.702, 9.454, 20.829], [4.799, 5.644, 12.1], [4.542, 7.491, 12.955], [7.882, 6.066, 18.694], [9.221, 7.785, 18.847], [7.92, 7.702, 22.773], [7.004, 9.354, 17.116], [9.755, 8.693, 16.092], [1.297, 7.706, 21.313], [3.98, 7.485, 18.414], [2.669, 0.704, 22.783], [2.806, 9.324, 18.618], [4.414, 9.733, 17.406], [3.966, 5.954, 22.409], [6.719, 0.507, 19.134], [6.549, 4.205, 21.306], [2.895, 1.3, 13.219], [10.36, 7.706, 22.836], [5.116, 4.204, 22.834], [2.672, 7.707, 22.785], [4.579, 3.876, 15.766], [3.933, 4.402, 18.539], [9.208, 9.454, 22.404], [2.706, 5.958, 20.828], [0.178, 2.456, 21.015], [5.424, 9.456, 21.016], [3.624, 4.95, 13.491], [9.21, 2.455, 22.405], [5.855, 0.687, 17.317], [0.031, 0.067, 16.34], [5.112, 0.705, 22.836], [2.716, 2.513, 18.696], [7.918, 0.706, 22.769], [10.359, 0.705, 22.833], [0.137, 7.541, 17.476], [0.804, 1.265, 14.65], [7.921, 4.207, 22.782], [6.679, 7.724, 19.068], [6.542, 0.706, 21.304], [7.952, 2.463, 20.821], [8.16, 9.552, 18.764], [0.181, 5.957, 21.02], [10.363, 4.203, 22.835], [1.492, 2.314, 17.146], [1.295, 0.705, 21.311], [9.21, 5.953, 22.407], [9.598, 0.199, 18.06], [6.373, 1.007, 15.375], [6.544, 7.706, 21.303], [7.05, 2.587, 17.058], [2.718, 5.966, 18.732], [6.083, 8.19, 15.059], [1.465, 6.039, 17.165], [2.704, 2.452, 20.829], [5.684, 3.97, 17.575], [5.426, 2.456, 21.016], [0.416, 4.098, 16.967], [9.529, 3.086, 16.039], [3.441, 4.989, 15.2], [7.868, 2.826, 14.018], [2.703, 8.257, 13.247], [0.434, 9.403, 11.421], [9.49, 5.61, 17.528], [3.62, 5.83, 10.549], [7.832, 1.997, 15.45], [1.387, 4.168, 19.063], [1.829, 4.271, 15.413], [7.218, 3.962, 12.745], [1.487, 9.258, 17.126], [9.996, 2.681, 14.163], [6.806, 4.389, 19.191], [2.271, 2.324, 15.318], [7.902, 9.276, 15.417], [8.836, 0.575, 15.309]]}, "structure_after_r2SCAN": {"cell_angstrom": [10.5, 10.5, 28.0], "elements": "O O O O O O O O Si O Si O O O Si O Si O O Si O Si O O Si Si Si O O O Si O O O Si O Si O O O Si O O O O O O O O Si Si Si Si O Si O O O O Si O O Si O Si O Si O O O Si Si Hf O O Hf Hf O O O O Hf O O O O O Hf O Hf O O O O Hf O O Hf O Hf O Hf O O O O O O Hf O O O O Hf Hf Hf O Hf O O Hf O O O Hf O Hf O O O Hf Hf O O Hf O Hf O O O Hf O Hf O V O Li Li O O V O O Li O Li O Li Li O", "tags": "0010101011011011001010000001111001010101011010001010001011110011101010112121222212122121111211212112121222112222121121221121221221221121111212111111111111111111", "positions_angstrom": [[5.346, 7.885, 5.482], [6.791, 5.822, 5.883], [7.979, 10.193, 10.387], [0.037, 2.566, 6.698], [6.767, 6.069, 12.431], [3.437, 4.273, 8.117], [8.488, 7.702, 11.118], [1.665, 0.792, 5.73], [4.133, 0.515, 12.542], [6.909, 2.073, 10.006], [1.586, 2.216, 6.492], [7.526, 5.323, 10.061], [2.226, 7.96, 11.401], [2.336, 8.826, 7.229], [8.032, 1.026, 9.444], [1.636, 2.838, 10.002], [7.77, 0.373, 6.331], [4.191, 5.452, 5.859], [5.641, 3.899, 11.498], [1.474, 7.513, 7.705], [4.435, 2.185, 17.686], [8.383, 5.905, 6.152], [7.542, 0.557, 7.927], [5.347, 9.317, 7.679], [9.937, 8.491, 5.942], [5.214, 8.133, 8.794], [2.143, 9.734, 5.868], [10.35, 3.213, 11.735], [5.323, 1.441, 12.004], [1.43, 9.853, 9.808], [2.158, 6.553, 10.586], [5.153, 6.782, 7.878], [8.458, 3.424, 8.018], [0.608, 0.899, 11.81], [2.932, 2.97, 8.932], [1.365, 9.534, 13.369], [5.375, 6.476, 6.281], [3.673, 10.192, 11.248], [8.534, 5.994, 7.778], [3.784, 8.385, 9.458], [9.028, 3.075, 6.52], [4.572, 9.958, 13.679], [9.962, 4.753, 9.648], [8.937, 9.77, 6.032], [1.22, 5.548, 11.439], [9.098, 7.178, 5.406], [3.725, 9.862, 5.427], [1.899, 6.135, 6.926], [9.576, 1.586, 9.72], [8.52, 4.809, 8.888], [7.343, 8.861, 10.991], [2.922, 4.879, 6.686], [5.168, 9.394, 6.05], [10.449, 7.977, 7.397], [5.522, 8.635, 13.503], [0.84, 8.941, 5.164], [6.31, 8.159, 9.953], [9.203, 5.411, 12.114], [6.716, 9.089, 12.457], [0.352, 2.033, 10.674], [6.382, 10.398, 5.617], [2.355, 1.893, 7.879], [2.734, 9.224, 10.37], [4.249, 2.459, 9.74], [5.513, 2.475, 10.767], [8.192, 1.866, 5.823], [1.384, 0.597, 13.245], [2.261, 3.598, 5.895], [1.456, 6.954, 9.209], [8.988, 4.465, 5.668], [10.37, 4.739, 11.215], [7.976, 6.184, 11.407], [3.896, 2.554, 22.234], [1.402, 7.809, 19.009], [2.606, 4.307, 22.604], [5.474, 7.923, 16.946], [1.23, 4.306, 21.134], [0.108, 9.556, 20.837], [7.888, 6.049, 20.643], [7.882, 9.551, 20.642], [2.026, 0.748, 18.994], [3.892, 9.554, 22.234], [3.814, 6.61, 15.679], [5.361, 6.055, 20.836], [5.046, 7.804, 22.655], [6.356, 6.028, 17.002], [2.634, 9.554, 20.651], [4.793, 5.694, 11.999], [4.562, 7.547, 12.803], [7.805, 6.168, 18.519], [9.132, 7.892, 18.665], [7.852, 7.803, 22.595], [6.936, 9.479, 16.944], [9.686, 8.792, 15.934], [1.229, 7.807, 21.136], [3.892, 7.577, 18.244], [2.601, 0.804, 22.605], [2.725, 9.424, 18.446], [4.339, 9.834, 17.256], [3.898, 6.054, 22.232], [6.64, 0.615, 18.961], [6.481, 4.306, 21.129], [2.872, 1.345, 13.16], [10.293, 7.807, 22.659], [5.048, 4.305, 22.656], [2.604, 7.807, 22.607], [4.549, 4.041, 15.586], [3.86, 4.512, 18.347], [9.141, 9.554, 22.226], [2.638, 6.058, 20.65], [0.11, 2.556, 20.838], [5.357, 9.556, 20.839], [3.529, 5.069, 13.334], [9.142, 2.555, 22.227], [5.775, 0.79, 17.15], [-0.034, 0.168, 16.207], [5.044, 0.806, 22.658], [2.644, 2.615, 18.522], [7.851, 0.807, 22.591], [10.291, 0.805, 22.655], [0.06, 7.628, 17.309], [0.732, 1.348, 14.523], [7.854, 4.308, 22.604], [6.597, 7.832, 18.887], [6.474, 0.806, 21.126], [7.884, 2.563, 20.643], [8.086, 9.668, 18.591], [0.113, 6.057, 20.842], [10.295, 4.304, 22.657], [1.406, 2.404, 16.987], [1.227, 0.806, 21.134], [9.142, 6.053, 22.229], [9.531, 0.319, 17.918], [6.258, 1.121, 15.179], [6.476, 7.806, 21.125], [6.98, 2.674, 16.867], [2.631, 6.059, 18.557], [6.076, 8.222, 14.944], [1.401, 6.145, 16.974], [2.636, 2.552, 20.652], [5.62, 4.066, 17.412], [5.358, 2.556, 20.838], [0.339, 4.188, 16.784], [9.464, 3.204, 15.842], [3.368, 5.119, 15.047], [7.851, 2.838, 13.804], [2.703, 8.291, 13.233], [0.452, 9.409, 11.402], [9.429, 5.71, 17.384], [3.6, 5.855, 10.47], [7.74, 2.052, 15.258], [1.321, 4.272, 18.893], [1.772, 4.357, 15.257], [7.126, 4.071, 12.725], [1.415, 9.367, 16.961], [9.915, 2.767, 13.967], [6.745, 4.479, 19.014], [2.172, 2.444, 15.168], [7.887, 9.29, 15.268], [8.749, 0.646, 15.184]]}, "run_times": ["melt and quench of 2 cells with the learned potential PET-MAD, 64 runs (160 atoms): 2,052 to 5,844 s each on 4 vCPUs (AMD EPYC, Intel Xeon).", "r²SCAN relaxation, 127 runs (160 atoms): 99 to 671 s each on 16 vCPUs (AMD EPYC, Intel Xeon).", "HSE06 single point, 4 runs (160 atoms): 463 to 882 s each on 16 vCPUs (AMD EPYC, Intel Xeon)."]}